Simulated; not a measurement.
{"property": "capture of carriers at a defect's level", "host": "α-Al₂O₃", "formula": "Al2O3", "space_group": "R-3c", "defect": "In on a site of Al", "symbol": "In_Al", "level": "(+1/0)", "series": ["Capture at the levels of In_Al in α-Al₂O₃", "Capture at the (+1/0) level of In_Al in α-Al₂O₃, alone and with a neighbouring defect", "Capture at the (+1/0) level of defects on a site of Al in α-Al₂O₃", "Capture at the (+1/0) level of In on a cation's site, in several hosts"], "method": "Every value is calculated by DFT, and not measured, in our plane-wave PAW DFT code. Each is under its method's name: the screened hybrid HSE06; DD-r²SCAN, which is r²SCAN with a share of 1/ε∞ = 0.322 of unscreened exact exchange; the middle-range hybrid HISS; or plain r²SCAN, whose gap is too narrow. The cell has 190 sites, on r²SCAN's lattice, with one mean-value k-point and smooth cutoffs centred on 510 eV (HSE06 and HISS) and 540 eV (DD-r²SCAN and r²SCAN). Each charge's start came from a search of many sites, shapes and spins in r²SCAN and HSE06. HSE06 relaxed those starts. To find two states that a downhill path joins, one charge's structure is then given the other charge and relaxed. Each method relaxed both states at those spins, and followed each along the line through the minima, with closed shells kept unpolarised. Lower electronic states were searched for at both minima's structures, and not at the other points. The points take a looser SCF tolerance than the default, which moved a test's energy by under 0.2 meV. Where the carrier leaves its orbital on the defect, the difference of the two curves is extended as a straight line. Levels have Kumagai and Oba's correction (Phys. Rev. B 89, 195205), and count from that method's own band edges. The ions beyond the cell are added, as a second vibration that a point charge displaces, to the relaxation energies, Huang–Rhys factors, light, barriers and cross-sections. Cross-sections follow Alkauskas, Yan and Van de Walle (Phys. Rev. B 90, 075202), on each method's anharmonic curves. All take HSE06's electron–phonon coupling with the bands within 26 meV of the edge, uncorrected for the cell's charge, and a point charge's Sommerfeld factor at HSE06's harmonic mean mass. That analysis is by our own code. There is no spin–orbit coupling, dispersion term, vibrational entropy or narrowing of the gap by vibrations.", "lab_check": {"result": "This kind missed most of the marks that were set before it was compared with measurements. Only its levels passed. The figures are HSE06's, mostly for Si, Ge and GaN, and no gate oxide or silicon nitride was checked.", "levels": "Passed in HSE06 and DD-r²SCAN, and missed in the other two. 55 of 57 were found, and missed by 0.13 eV on average (10% of the gap), and by up to 0.67. DD-r²SCAN's missed by 0.13, HISS's by 0.18 and r²SCAN's by 0.28. Differences within a host missed by 0.14 eV, which is 90% of their mean size, though those over 0.2 eV had the right sign in 93% of pairs. The only three in oxides (Ga₂O₃ and ZnO) were all about 0.4 eV too shallow (34 to 71% of their depth). HSE06's gaps of GaN and AlN are 8% too narrow, and the other hybrids' 5 to 16% too wide. Oxides' gaps may be further off.", "relaxation_energies": "Missed. 20 were too large by 0.17 eV on average (53% of the measured mean), as an offset and not a factor, and the other hybrids' were larger still. In GaN about 0.07 eV of that comes from how the measured ones are defined. Changes within a host were good to 28%, and those over 0.1 eV had the right sign in 96% of pairs. Ten phonon energies were 37% too low, largely as they leave out the ions beyond the cell.", "light": "Missed. All 16 energies were too low, by 0.45 eV on average (17%; DD-r²SCAN's missed by 12% and HISS's by 11%) and by up to 1.3 in ZnO, though changes over 0.2 eV within a host all had the right sign. Ten widths in GaN were within 11% on average, but their order was unreliable.", "cross_sections": "Missed badly. 30 of 44 got a value. The 16 that release under three times their relaxation energy were off by a median factor of 10, and by up to 10⁵. The other 14 were off by a median factor of about 6,000, and by up to 10¹⁰ or more, nearly all too low, as were all 7 at attractive centres.", "barriers": "Missed. The cross-sections' own had a value for only 11, which missed by 0.02 eV on average, or as much as their size. Of the 16 classical barriers on the curves, 8 were under 0.1 eV, and the rest were 0.12 to 2.3 eV. So a high barrier or a small cross-section here doesn't show that the real capture is slow."}, "known_error": "A random sample, of 69 levels of 25 defects, was repeated in HSE06 in a cell about twice as large, at one k-point. In gaps over 2 eV the levels moved by 0.3% of the gap on average, the relaxation energies by 1.5% of their mean and the barriers by 5% of theirs. In narrower gaps those were 1.3%, 7% and 27%, the last mostly in a few cases. Cross-sections typically moved under twofold, but at worst by over 10⁵ (in Ge). By the later, fuller set of those repeats, about one in nine distances between the minima, and one in seven Huang–Rhys factors, moved by 10% or more. Searching 26 crossings in all coordinates changed their barriers by about 20% of their mean, and lowered 5 by over 0.1 eV. In a small cell, VASP's HSE06 repeated 172 sums of the two relaxation energies to 0.3% of their mean in the wider gaps, and to 0.5% in the narrower. In one more it ended in another electronic state, and was 55% higher. A barrier that rests on an extended curve is rough. Searching 47 defects again, with three times the random moves, found a state that was over 0.1 eV lower at 5 of their 154 stable charges (3%), all in oxides.", "definitions": "Q is the mass-weighted distance along the straight line from the higher charge's minimum (x = 0) to the lower's (x = 1). A charge's relaxation energy is its energy at the other's structure above its own minimum. Its phonon energy is from the cell's curvature along Q about that minimum, and its Huang–Rhys factor counts the phonons in its relaxation. A barrier on the curves is the least classical energy at which the two states meet, with the carrier at its band's edge. Tunnelling or a crossing off the line can make a real activation energy far lower, and a repulsive centre's field adds to it. Marcus's is (released − λ)²/4λ, for the mean relaxation energy λ, where the two are within twofold. A capture is inverted if it releases more than the final charge's relaxation energy. Light's energies are vertical ones, between the level and that band's edge. They're given where they lie in the gap and both charges keep the carrier on the defect, and don't show that it glows. A width is at half height, for a Gaussian. It takes one vibration along the line for all those in the cell, and so is narrower than they would give wherever soft and stiff ones both take part. A cross-section is for direct capture by many phonons alone, into one final structure, and is the coefficient over √(3kT/m), with the density-of-states mass. It leaves out capture through excited or hydrogen-like states, other vibrations, Auger capture and light, so a real one can be far larger. The carrier is taken to be in its band, though many oxides trap holes by themselves. A host's atom between the sites, with an empty site beside it, has sometimes just swung aside by about 1 Å, with its bonds whole. A small v is a vacancy.", "notes_with_values_in_HSE06_unless_they_name_another_method": ["Some of these results are doubtful; see the notes after them."], "band_gap_eV": {"HSE06": 8.11, "DD-r²SCAN": 10.15, "HISS": 9.45, "r²SCAN": 7.15}, "level_above_valence_band_eV": {"HSE06": 0.26, "DD-r²SCAN": 1.19, "HISS": 0.66, "r²SCAN": -0.1}, "distance_between_the_minima_u½Å": {"HSE06": 1.48, "DD-r²SCAN": 1.79, "HISS": 1.77, "r²SCAN": 0.39}, "longest_move_of_an_atom_Å": {"HSE06": 0.17, "DD-r²SCAN": 0.15, "HISS": 0.15, "r²SCAN": 0.03}, "part_of_each_relaxation_energy_from_ions_beyond_the_cell_eV": 0.39, "states": [{"charge": 1, "net_spin_μB": 1, "structure_in_HSE06": "One In lies on a 6-fold site of Al, with 6 O at 1.99 to 2.37 Å.", "relaxation_is_a_rough_one_from_an_extended_curve_in": "HSE06, DD-r²SCAN, HISS and r²SCAN", "relaxation_energy_eV": {"HSE06": 0.99, "DD-r²SCAN": 1.31, "HISS": 1.25, "r²SCAN": 0.44}, "phonon_energy_meV": {"HSE06": 49, "DD-r²SCAN": 52, "HISS": 52, "r²SCAN": 47}, "Huang_Rhys_factor": {"HSE06": 16.0, "DD-r²SCAN": 21.0, "HISS": 20.0, "r²SCAN": 4.6}}, {"charge": 0, "net_spin_μB": 0, "structure_in_HSE06": "One In lies on a 6-fold site of Al, with 6 O at 2.01 to 2.18 Å.", "relaxation_energy_eV": {"HSE06": 1.39, "DD-r²SCAN": 1.61, "HISS": 1.61, "r²SCAN": 0.47}, "phonon_energy_meV": {"HSE06": 63, "DD-r²SCAN": 59, "HISS": 59, "r²SCAN": 63}, "Huang_Rhys_factor": {"HSE06": 20.0, "DD-r²SCAN": 24.0, "HISS": 24.0, "r²SCAN": 4.8}}], "electron_capture": {"reaction": "In_Al(+1) + e⁻ → In_Al(0)", "centre": "attractive", "energy_released_eV": {"HSE06": 7.85, "DD-r²SCAN": 8.95, "HISS": 8.79, "r²SCAN": 7.25}, "barrier_rests_on_an_extended_curve_in": "r²SCAN", "barrier_on_the_curves_eV": {"HSE06": "over 2.5", "DD-r²SCAN": "over 2.5", "HISS": "over 2.5", "r²SCAN": "over 2.5"}, "Marcus's_barrier_eV": {"HSE06": "over 2.5", "DD-r²SCAN": "over 2.5", "HISS": "over 2.5", "r²SCAN": "over 2.5"}, "emitted_light_eV": {"HSE06": 6.47, "DD-r²SCAN": 7.34, "HISS": 7.18, "r²SCAN": 6.78}, "its_width_at_0_K_eV": {"HSE06": 0.81, "DD-r²SCAN": 0.79, "HISS": 0.8, "r²SCAN": 0.52}, "doubts_on_the_cross_section": "In HSE06 the capture releases over three times its relaxation energy, where one vibration gives far too little, and other routes usually take over. An attractive centre often captures much faster through its hydrogen-like states.", "direct_multiphonon_cross_section_at_300_K_cm²": {"HSE06": "under 1e-24", "DD-r²SCAN": "under 1e-24", "HISS": "under 1e-24", "r²SCAN": "under 1e-24"}, "in_HSE06": {"coupling_eV_per_u½Å": 0.0076, "coupling_taken_at": "In_Al(+1)", "Sommerfeld_factor_at_300_K": 10.0}}, "hole_capture": {"reaction": "In_Al(0) + h⁺ → In_Al(+1)", "centre": "neutral", "energy_released_eV": {"HSE06": 0.26, "DD-r²SCAN": 1.19, "HISS": 0.66, "r²SCAN": -0.1}, "barrier_rests_on_an_extended_curve_in": "HSE06, DD-r²SCAN, HISS and r²SCAN", "barrier_on_the_curves_eV": {"DD-r²SCAN": 0.0, "HISS": 0.09}, "Marcus's_barrier_eV": {"HSE06": 0.18, "DD-r²SCAN": 0.01, "HISS": 0.1, "r²SCAN": 0.17}, "absorbed_light_that_frees_the_carrier_eV": {"HSE06": 1.65, "DD-r²SCAN": 2.81, "HISS": 2.27, "r²SCAN": 0.37}, "doubts_on_the_cross_section": "The coupling along the line is very weak, as it is where symmetry forbids it, so other vibrations, or a band just past the edge, may carry the capture.", "direct_multiphonon_cross_section_at_300_K_cm²": {"HSE06": 3.8e-19, "DD-r²SCAN": 4.7e-17, "HISS": 4e-18, "r²SCAN": 8.9e-21}, "its_range_among_the_hybrids_in_decades": 2.1, "in_HSE06": {"coupling_eV_per_u½Å": 0.0025, "coupling_taken_at": "In_Al(+1)", "Sommerfeld_factor_at_300_K": 1.0, "coefficient_at_300_K_cm³_per_s": 3e-12, "cross_section_cm²": {"150 K": 2.7e-19, "450 K": 6.5e-19}, "its_activation_energy_near_300_K_eV": 0.03}}, "agreement_between_methods": {"the_level_lies": {"in the gap's lower half": "HSE06, DD-r²SCAN and HISS", "outside the gap": "r²SCAN"}, "the_lower_barrier_on_the_curves_is": {"the hole's": "HSE06, DD-r²SCAN, HISS and r²SCAN"}, "the_electron's_capture_is": {"inverted": "HSE06, DD-r²SCAN, HISS and r²SCAN"}, "the_hole's_capture_is": {"not inverted": "HSE06, DD-r²SCAN, HISS and r²SCAN"}, "range_of_λ_among_the_hybrids_as_percent_of_its_mean": 20}, "atoms_in_HSE06": {"orbital_that_takes_the_carrier": "By Löwdin's projections at x = 0.5 and one k-point, which can make like atoms differ, it has 38% on O6 (mostly p) and 23% on O8 (mostly p), and 10% on the half of the atoms that is furthest from the defect.", "bonds_and_near_distances_that_change_most_Å_from_+1_to_0": ["O6–O8 2.39 → 2.65", "O6–In1 2.368 → 2.178", "Al4–O8 2.097 → 1.960", "Al2–O6 1.952 → 1.866", "O9–Al3 1.872 → 1.955", "Al1–O6 2.055 → 1.978", "Al2–O7 1.903 → 1.973"], "columns": "atom | place at x = 0, in Å from the defect's middle | move to x = 1, in Å | moments at x = 0 and 1, in μB | Bader charges likewise", "nearest_atoms": ["In1 | 0.00 0.00 0.00 | 0.00 -0.03 -0.01 | 0.02 0.00 | 1.99 2.00", "O1 | -0.83 1.66 0.73 | 0.01 -0.01 0.00 | 0.01 0.00 | -1.59 -1.61", "O2 | 1.87 -0.16 0.71 | 0.00 0.02 0.02 | 0.01 0.00 | -1.59 -1.61", "O3 | -1.01 -1.59 0.70 | -0.03 0.00 0.03 | 0.01 0.00 | -1.59 -1.61", "O4 | 0.73 1.28 -1.56 | 0.00 0.04 0.00 | 0.01 0.00 | -1.63 -1.65", "O5 | -1.48 -0.10 -1.57 | -0.04 0.03 0.01 | 0.02 0.00 | -1.63 -1.65", "O6 | 0.88 -1.42 -1.68 | -0.07 0.09 0.12 | 0.48 0.00 | -1.26 -1.65", "Al1 | -0.01 -0.01 -2.88 | 0.02 -0.02 0.06 | 0.00 0.00 | 2.59 2.59", "Al2 | 2.51 -1.44 -0.61 | -0.08 0.02 -0.04 | 0.01 0.00 | 2.59 2.59", "Al3 | -0.06 -2.87 -2.35 | 0.07 0.09 0.01 | 0.01 0.00 | 2.59 2.59", "O7 | 3.91 -1.43 0.68 | -0.01 -0.01 -0.01 | 0.00 0.00 | -1.72 -1.72", "O8 | 1.49 -2.73 -3.58 | -0.03 -0.06 -0.09 | 0.32 0.00 | -1.45 -1.72", "O9 | -0.73 -4.04 -3.66 | 0.01 0.00 0.01 | 0.00 0.00 | -1.73 -1.73", "Al4 | -0.04 -2.75 -5.01 | 0.05 -0.03 0.04 | 0.00 0.00 | 2.59 2.59"]}, "curves_in_HSE06": {"columns": "x | Q in u½Å | the cell's energy in eV above its own minimum, of In_Al(+1) | of In_Al(0). Brackets mark a point that the curve leaves out, as one charge's electrons are changing their state there or before it, and a dash one that wasn't obtained.", "points": ["-1.85 | -2.73 | 2.617 | 7.978", "-1.38 | -2.05 | 1.412 | 5.564", "-0.93 | -1.38 | 0.614 | 3.649", "-0.50 | -0.74 | 0.172 | 2.220", "0.00 | 0.00 | 0.000 | 0.993", "0.25 | 0.37 | 0.036 | 0.562", "0.50 | 0.74 | 0.129 | 0.252", "0.75 | 1.11 | (0.238) | 0.063", "1.00 | 1.48 | (0.316) | 0.000", "1.37 | 2.03 | (0.491) | 0.145", "1.75 | 2.60 | (0.950) | 0.609", "2.13 | 3.16 | – | 1.412", "2.52 | 3.73 | – | 2.618"]}, "host_crystal": {"primitive_cell_Å": ["-4.7596 0.0000 0.0000", "2.3798 -4.1219 0.0000", "-2.3798 1.3740 4.3321"], "supercell_matrix": [[-2, -3, -1], [0, 2, -1], [3, 0, -1]], "nearest_image_Å": 12.7, "means_over_directions_in_r²SCAN": {"optical_permittivity": 3.1, "static_permittivity": 10.1, "mean_longitudinal_optical_phonon_meV": 108}, "masses_of_one_band_and_valley_in_HSE06": {"electron": {"density_of_states": 0.38, "harmonic_mean": 0.38}, "hole": {"density_of_states": 2.1, "harmonic_mean": 0.9}}}, "notes_on_the_results": {"notes_with_values_in_HSE06_unless_they_name_another_method": ["In r²SCAN the level lies outside the gap, so one of the two charges would give up its carrier to a band.", "In r²SCAN the carrier's orbital reaches across much of the cell, so its values may depend on the cell's size."]}, "run_times": ["HSE06 relaxation and search for lower electronic states in our DFT code, 2 runs (190 atoms): 209 to 274 s each on 32 vCPUs (AMD EPYC, Intel Xeon).", "HSE06 relaxation and search for lower electronic states in our DFT code (190 atoms): 18 s on one H100.", "HSE06 in our DFT code: both charges' relaxations, the points of both curves, and the searches for lower electronic states (190 atoms): 166 s on one H100.", "HSE06 relaxation of the perfect supercell, and band edges in the primitive cell, in our DFT code (190 atoms): 22 s on one H200.", "HSE06 electron–phonon couplings with the band edges in our DFT code (190 atoms): 78 s on one H100.", "DD-r²SCAN in our DFT code: both charges' relaxations, the points of both curves, and the searches for lower electronic states (190 atoms): 222 s on one H100.", "DD-r²SCAN relaxation of the perfect supercell, and band edges in the primitive cell, in our DFT code (190 atoms): 14 s on one H200.", "HISS in our DFT code: both charges' relaxations, the points of both curves, and the searches for lower electronic states (190 atoms): 212 s on one H100.", "HISS relaxation of the perfect supercell, and band edges in the primitive cell, in our DFT code (190 atoms): 28 s on one H200.", "r²SCAN in our DFT code: both charges' relaxations, the points of both curves, and the searches for lower electronic states (190 atoms): 566 s on 32 vCPUs (AMD EPYC 9755).", "r²SCAN relaxation of the perfect supercell, and band edges in the primitive cell, in our DFT code (190 atoms): 12 s on 32 vCPUs (AMD EPYC)."]}